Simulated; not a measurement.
{"formula": "Cu2ZnGe0.625Sn0.375S4", "space_group": "I-42m", "property": "random alloy", "of": {"alloy": "Cu2ZnGe1-xSnxS4", "x": 0.375}, "method": {"name": "r²SCAN on a special quasirandom cell of 128 atoms, at 0 K and without the entropy of mixing; the gap is HSE06's without spin–orbit coupling, self-consistent on one k-point, plus what a dense mesh adds in the end members, and with degenerate band edges averaged", "program": "The DFT code, and icet 4.0 for the arrangement", "known_error": "In our tests on 80 compounds of Cu or Ag, HSE06 missed the measured gap by 0.35 eV on average, and was usually too narrow; in 15 alloys, mostly of tetrahedral semiconductors, its bowing was 0.2 eV off on average."}, "notes": ["In our tests two codes' mixing energies differed by up to 1.3 meV per atom, which here would be 0.04 eV in the interaction parameter.", "The distances are means over each shared site's 4 nearest atoms.", "The formation energy is relative to fcc Cu, hcp Zn, diamond Ge, grey Sn and orthorhombic S₈.", "Coordinates of k are in the reciprocal axes of the conventional cell."], "values": {"band_gap_eV": 1.44, "band_gap_with_spin_orbit_eV": null, "gap_type": "direct", "valence_top_at": "Γ", "conduction_bottom_at": "Γ", "gaps_to_the_conduction_edge_at_other_points_eV": {"zone-boundary point k = (0.5, 0.5, 0)": 1.73}, "bowing_at_this_x_eV": 0.11, "end_members_gaps_in_this_structure_eV": {"Cu2ZnGeS4": 1.64, "Cu2ZnSnS4": 1.16}, "mixing_energy_meV_per_atom": 2.8, "interaction_parameter_eV_per_shared_site": 0.097, "formation_energy_eV_per_atom": -0.562, "density_g_per_cm3": 4.49, "volume_Å3_per_atom": 19.0, "volume_above_vegards_law_percent": 0.0, "mean_nearest_neighbour_distances_Å": {"Ge–S": 2.27, "Sn–S": 2.43}}, "structure": {"cell": {"a": 5.325, "c": 10.72}, "sites": [["Cu", "4d", 0, 0.5, 0.25], ["Zn", "2a", 0, 0, 0], [{"Ge": 0.625, "Sn": 0.375}, "2b", 0, 0, 0.5], ["S", "8i", 0.248, 0.248, 0.3708]], "relaxed_in": "r²SCAN", "starting_structure": "one between the relaxed Cu2ZnGeS4 and Cu2ZnSnS4, both begun in the structure of Cu2ZnGeS4, which is a calculated one from the Materials Project"}, "ground_state": {"method": "r²SCAN", "program": "dft", "energy_above_hull_meV_per_atom": 10}, "notes_on_the_results": {"notes": ["The gap with spin–orbit coupling has no value, since an end member's gap in r²SCAN is too narrow for the coupling's change to be told. Taken as it stands, the coupling's change of −0.02 eV would give 1.42 eV.", "Among measured and predicted phases the hull is of Cu3GeS4 (I-42m), ZnS (F-43m), SnS (Pnma) and Cu3SnS4 (I-42m), and lies 7 meV per atom below the end members in this structure, from which the mixing energy is taken.", "The structure is the supercell's average, in Cu2ZnGeS4's symmetry, and the atoms lie up to 0.11 Å from its sites. A learned potential took the relaxation's first steps, and DFT finished it."]}, "run_times": {"this_property": ["r²SCAN single point, 10 runs (8 atoms): from 7 s (245 k-points) to 20 s (75 k-points, spin-polarised) on 4 vCPUs, summing to 1.9 min.", "r²SCAN relaxation, 2 runs (8 atoms, 147 k-points, 4 steps): 9 to 15 s each on 4 vCPUs.", "r²SCAN relaxation (128 atoms, 2×2×2 k-mesh, 4 steps): 2.4 min on 16 vCPUs (AMD EPYC).", "r²SCAN single point with band energies, 7 runs (8 atoms): from 4 s (147 k-points, bands at 3 k-points) to 20 s (147 k-points, bands at 90 k-points) on 4 vCPUs, summing to 77 s.", "r²SCAN single point with band energies (128 atoms, 1 k-point, bands at 2 k-points): 48 s on 16 vCPUs (AMD EPYC).", "The learned potential PET-MAD, first guess at the structure, which DFT may not use (8 atoms): 11 s on 4 vCPUs (Intel Xeon).", "The learned potential PET-MAD, relaxations of the shaken end members, with the choice of their supercell (128 atoms): 43 s on 4 vCPUs (Intel Xeon).", "HSE06 single point with band energies, 4 runs (8 atoms, bands at 2 k-points): from 21 s (16 k-points) to 39 s (5×5×5 k-mesh) on 16 vCPUs (AMD EPYC), summing to 2.0 min.", "icet and the learned potential PET-MAD, search for a special quasirandom structure, and its relaxation to start DFT from (128 atoms): 60 s on 4 vCPUs (AMD EPYC).", "r²SCAN+SOC single point with band energies, 2 runs (8 atoms, 16 k-points, bands at 2 k-points): 19 to 20 s each on 4 vCPUs (AMD EPYC).", "HSE06 single point with unfolded bands (128 atoms, 1 k-point, bands at 2 k-points): 29 min on 32 vCPUs (AMD EPYC).", "Together these used 17 vCPU-hours.", "Its runs, timed or not, include those on its pure end members."]}}